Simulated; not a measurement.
{"formula": "BaYGaS4", "space_group": "P2_1/m", "property": "Seebeck coefficient against doping and temperature", "of": {"carriers": "holes"}, "method": {"name": "Boltzmann equation at a constant relaxation time, on HSE06's bands with spin–orbit coupling, as our own script fitted them to its levels and r²SCAN's", "program": "The DFT code and BoltzTraP2 26.3.1", "known_error": "In our only tests with gaps over 1 eV in r²SCAN, on three oxides and TiCoSb, whose gaps reach 2.2 eV, it fell short of all 14 measured coefficients, typically by a third."}, "notes": ["BoltzTraP2 interpolated the bands from 414 k-points that symmetry leaves distinct, and misses further points near the edges by about 1 meV.", "Each mass is that of one parabolic band with as many holes and the same conductivity or Seebeck coefficient.", "While one sign of carrier conducts, the coefficient depends on how the relaxation time changes with energy, and not on its length. The second set of values has scattering in proportion to the density of states, which in doped crystals missed measurements by more, nearly always falling short, and sometimes had the wrong sign.", "The highest power factor is sought among the dopings of 10¹⁷ to 10²¹ per cm³ that give the coefficient the carriers' own sign, and leave the Fermi level within 0.5 eV of the gap.", "Doping only moves the Fermi level in the static crystal's bands, which is crude at 10²¹ per cm³. Phonon drag and polarons are left out, and whether the crystal can be so doped or so heated isn't calculated.", "The remaining notes are on the crystal's structure and ground state.", "The gap in r²SCAN+rVV10 is typically 20 to 30% too narrow, by our tests."], "caution": "Some of these results are doubtful; see the notes after them.", "values": {"net_doping_per_cm3": [1e+18, 1e+19, 1e+20, 1e+21], "seebeck_coefficient_microvolt_per_K": {"300 K": [548, 352, 172, 41], "600 K": [641, 443, 249, 72], "900 K": [683, 484, 288, 99]}, "seebeck_coefficient_with_scattering_by_density_of_states_microvolt_per_K": {"300 K": [480, 285, 113, 54], "600 K": [590, 393, 207, 82], "900 K": [653, 455, 263, 97]}, "seebeck_coefficient_by_axis_microvolt_per_K": {"best conducting": {"300 K": [551, 354, 175, 45], "600 K": [645, 448, 254, 76], "900 K": [687, 489, 292, 101]}, "second": {"300 K": [530, 333, 153, -1], "600 K": [612, 414, 220, 26], "900 K": [650, 451, 254, 66]}, "third": {"300 K": [536, 339, 148, -34], "600 K": [587, 388, 188, -13], "900 K": [617, 419, 219, 40]}}, "conductivity_over_relaxation_time_1e18_per_ohm_m_s": {"300 K": [0.035, 0.35, 3.3, 24], "600 K": [0.029, 0.29, 2.8, 23], "900 K": [0.026, 0.26, 2.6, 22]}, "conductivity_over_relaxation_time_by_axis_1e18_per_ohm_m_s": {"best conducting": {"300 K": [0.09, 0.9, 8.5, 68], "600 K": [0.079, 0.79, 7.7, 65], "900 K": [0.072, 0.71, 7.0, 61]}, "second": {"300 K": [0.0081, 0.08, 0.72, 3.4], "600 K": [0.0056, 0.056, 0.53, 2.9], "900 K": [0.0043, 0.043, 0.41, 2.5]}, "third": {"300 K": [0.006, 0.06, 0.53, 1.1], "600 K": [0.0039, 0.039, 0.35, 1.0], "900 K": [0.0026, 0.026, 0.24, 0.98]}}, "fermi_level_below_the_valence_band_top_eV": {"300 K": [-0.1, -0.04, 0.04, 0.19], "600 K": [-0.26, -0.14, -0.01, 0.19], "900 K": [-0.44, -0.26, -0.08, 0.18]}, "conductivity_mass_in_electron_masses": {"300 K": [0.81, 0.82, 0.86, 1.2], "600 K": [0.96, 0.96, 0.99, 1.2], "900 K": [1.1, 1.1, 1.1, 1.3]}, "seebeck_mass_in_electron_masses": {"300 K": [1.5, 1.5, 1.6, 1.4], "600 K": [1.6, 1.6, 1.6, 1.2], "900 K": [1.4, 1.4, 1.4, 1.2]}, "highest_power_factor_over_relaxation_time_1e10_W_per_m_K2_s": {"300 K": 10, "600 K": 21, "900 K": 29}, "doping_at_that_power_factor_per_cm3": {"300 K": 2e+20, "600 K": 3e+20, "900 K": 4e+20}, "seebeck_coefficient_at_that_power_factor_microvolt_per_K": {"300 K": 130, "600 K": 167, "900 K": 176}, "gap_of_these_bands_eV": 2.65}, "structure": {"cell": {"a": 6.471, "b": 6.64, "c": 8.386, "beta": 107.94}, "sites": [["Ba", "2e", 0.2484, 0.25, 0.4388], ["Y", "2e", 0.2754, 0.25, 0.946], ["Ga", "2e", 0.7292, 0.25, 0.8237], ["S", "2e", 0.924, 0.25, 0.644], ["S", "2e", 0.9484, 0.25, 0.0868], ["S", "4f", 0.4895, 0.508, 0.7811]], "relaxed_in": "r²SCAN+rVV10", "starting_structure": "a calculated one from the Alexandria database"}, "ground_state": {"method": "r²SCAN+rVV10", "program": "dft", "energy_above_hull_meV_per_atom": 58, "magnetic_order": "none"}, "notes_on_the_results": {"notes": ["The bands are r²SCAN's, corrected by a fit to HSE06's own levels at 36 k-points. Near the edges the fit misses a point that is left out of it by about 1 meV, on average.", "The bands have a gap of 2.65 eV, against a gap of 2.13 eV in r²SCAN with spin–orbit coupling.", "Within 0.3 eV of their top, the valence bands have maxima at Γ (one valley).", "The values without an axis are for grains of all orientations side by side. In so low a symmetry the axes are the conductivity's principal ones, which are found anew at each doping and temperature. It can conduct under 5% as well along the second and along the third as it does at best, so the coefficient there is of little use."]}, "run_times": {"this_property": ["r²SCAN single point (14 atoms, 30 k-points): 9 s on 4 vCPUs (AMD EPYC).", "r²SCAN single point (14 atoms, 120 k-points): 9 s on 16 vCPUs (AMD EPYC).", "r²SCAN single point with band energies (14 atoms, 30 k-points, bands at 76 k-points): 10 s on 16 vCPUs (AMD EPYC).", "r²SCAN single point with band energies (14 atoms, 30 k-points, bands at 21 k-points): 13 s on 4 vCPUs (AMD EPYC).", "r²SCAN+SOC single point with band energies, 7 runs (14 atoms, 30 k-points): from 11 s (bands at 6 k-points) to 98 s (bands at 118 k-points) on 16 vCPUs (Intel Xeon), summing to 4.8 min.", "Gaussian-process model of a hybrid's correction to the bands, 3 runs: 1 to 2 s each on 4 vCPUs (AMD EPYC), summing to 4 s.", "HSE06+SOC single point with band energies, 2 runs (14 atoms, 12 k-points, light settings): 2.5 min (bands at 18 k-points) and 2.9 min (bands at 12 k-points) on 16 vCPUs (Intel Xeon).", "BoltzTraP2, band interpolation and Boltzmann transport (14 atoms, 8 bands, 414 irreducible k-points): 4 s on 4 vCPUs (AMD EPYC).", "BoltzTraP2, band interpolation and search for valleys (14 atoms, 8 bands, 414 irreducible k-points): 2 s on 4 vCPUs (AMD EPYC).", "Together these used 2.8 vCPU-hours."]}}